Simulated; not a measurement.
{"formula": "ZrTi3Sb2P2", "space_group": "P3m1", "property": "Mössbauer parameters", "of": {"nucleus": "121Sb"}, "method": {"name": "r²SCAN", "program": "dft", "known_error": "In our tests its isomer shifts missed 16 measured ones by 0.5 mm/s on average, and its quadrupole couplings missed 83 measured ones of various elements, three of them Sb's, by 10% in the median."}, "notes": ["The parameters are for atoms at rest. Velocities are for the γ ray of 37.13 keV. The coupling is eQVzz, for the ground level's tabulated quadrupole moment Q of −543 mb (Stone, IAEA, INDC(NDS)-0833, 2021). A site's number counts its element's sites in the structure's order.", "The isomer shift is against InSb, from the density at the nucleus by a straight line that is fitted to the measured shifts of 16 sites. In our tests that line put InSb itself at +0.47 mm/s, and not at zero. How well it ranks similar crystals hasn't been tested.", "Spin–orbit coupling is left out, which can move the gradients at and beside Sb. In our tests it moved some heavy elements' by next to nothing, and Bi's in Bi₂Se₃ by over half."], "structure": {"cell": {"a": 3.693, "c": 12.753}, "sites": [["Zr", "1a", 0, 0, 0], ["Ti", "1a", 0, 0, 0.3041], ["Ti", "1b", "1/3", "2/3", 0.4995], ["Ti", "1b", "1/3", "2/3", 0.7904], ["Sb", "1a", 0, 0, 0.6449], ["Sb", "1b", "1/3", "2/3", 0.1601], ["P", "1c", "2/3", "1/3", 0.4019], ["P", "1c", "2/3", "1/3", 0.8859]], "relaxed_in": "r²SCAN", "starting_structure": "a calculated one from the Open Quantum Materials Database"}, "values": {"sites": {"Sb1": {"isomer_shift_mm_per_s": 0.91, "quadrupole_coupling_mm_per_s": 3.6, "Vzz_1e21_V_per_m2": -8.2, "asymmetry": 0, "Vzz_axis": "along c"}, "Sb2": {"isomer_shift_mm_per_s": 1.06, "quadrupole_coupling_mm_per_s": 3.24, "Vzz_1e21_V_per_m2": -7.38, "asymmetry": 0, "Vzz_axis": "along c"}}, "mean_isomer_shift_mm_per_s": 0.99}, "ground_state": {"method": "r²SCAN", "program": "dft", "energy_above_hull_meV_per_atom": 9, "magnetic_order": "none"}, "notes_on_the_results": {"notes": ["By Löwdin's projections, Sb1's valence shell holds 1.61 s and 3.74 p electrons, of which the p orbital along the axis of Vzz holds 1.31 electrons, and the two across it 1.22 each on average; Sb2's valence shell holds 1.58 s and 3.72 p electrons, of which the p orbital along the axis of Vzz holds 1.30 electrons, and the two across it 1.21 each on average. These counts move charge from anions to cations, so they compare only between sites with like neighbours, and to about 0.03 electron. In our tests an imbalance of under 0.2 electron followed the gradient poorly. In a few test crystals an s electron was worth about −19 mm/s of shift, and a p electron +1."]}, "run_times": {"this_property": ["r²SCAN single point with electric field gradients, 2 runs (8 atoms): 14 s (1,445 k-points) and 24 s (3,388 k-points) on 16 vCPUs (AMD EPYC).", "r²SCAN single point (8 atoms, 676 k-points): 32 s on 4 vCPUs (AMD EPYC).", "Together these used 12 vCPU-minutes."]}}